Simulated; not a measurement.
{"material": "amorphous SiO₂/largely crystalline HfO₂ with an oxide layer of 50% Dy and 50% P", "family": "dipole layers between amorphous silica and largely crystalline hafnia", "design": {"dopant": "Dy", "codopant": "P", "share": 50}, "added_cations_1e14_per_cm2": {"Dy": 3.63, "P": 3.63}, "method": "Learned potentials made this structure. NEP89 quenched the two films, and PET-MAD relaxed them, and then, with every mass set to 25 u, melted the middle of the stack at 5000 K, held it at 3200 K for 4.5 ps, cooled it to 1400 K in 9 ps and then to 100 K, and relaxed it. r²SCAN in our DFT code at 500 eV (PAW, Γ point, dipole correction) then relaxed it for up to 12 steps, towards 0.12 eV/Å. Atoms tagged 0 stayed where the potentials put them, and those tagged 2 moved as one body. The undoped stacks' and crystalline oxides' values were calculated beforehand in our DFT code, with the same PAW files. A threshold shift is the vacuum step of a blank, which is the same stack with a layer of HfO₂, less this stack's. The learned potential is poor for open 4f shells, so it melted Y in place of Dy, and only the DFT relaxation tells the two apart. There Dy is trivalent, with its 4f electrons held in the core, so their levels are left out of the gap. In trials with P alone, no chain of bonds joined the silica to the hafnia in 3 of 16 cells. The shift of such a cell is that of two separate faces with the oxide between them, and not of a bonded gate stack.", "check_against_measurements": "This method missed its check: for six elements, differences between mean shifts were 0.32 V off, where 0.25 was allowed and predicting no change gives 0.44. That supports a large change's direction, and not its size. The other quantities are unchecked. Measured with Dy alone, in other stacks: about −0.25 V from a 1 nm cap, of which an unknown share reached the interface (Van Elshocht et al., Journal of Vacuum Science and Technology B 27, 209, 2009). No measured shift was compared for P.", "limits": "There is no silicon channel, gate metal or fixed charge, and the layer was put at the interface by hand. The potentials have no explicit long-range electrostatics. PET-MAD's energies favour large dipoles more than r²SCAN's do, so it probably exaggerates differences between layers. The slab's free faces can set its gap. The melt's height is fixed by an assumed volume for each oxide, which the added thickness mostly repeats.", "note": "This is one small glass. Its step scatters from glass to glass by 0.6 to 1.2 V, depending on the layer, so only the mean of many is a prediction. A state's shares are as our DFT code divides it among the atoms, and another division would give other shares.", "caution": "Some of these results are doubtful; see the notes after them.", "zero_of_the_shifts": "The blank only adds HfO₂ to HfO₂, which should shift nothing, yet its vacuum step lies 0.26 ± 0.05 V from that of the stack with no layer, for an unknown cause. So the zero of these shifts is unsure by about that much, and those from the blank were mostly more negative than the measured ones. This layer's mean shift is negative from the blank and positive from the stack with no layer, so the calculation doesn't show which way it moves a threshold.", "threshold_shift_of_all_cells_V": {"mean": -0.204, "standard_error": 0.08, "cells": 128, "mean_from_the_stack_with_no_layer": 0.061}, "r2SCAN": {"vacuum_step_hafnia_less_silica_eV": -0.139, "slab_gap_eV": 3.528, "highest_filled_state_shares": {"O": 0.96, "Si": 0.0, "Hf": 0.04, "Dy": 0.0, "P": 0.0}, "lowest_empty_state_shares": {"O": 0.47, "Si": 0.03, "Hf": 0.43, "Dy": 0.05, "P": 0.01}, "threshold_shift_V": -1.2, "largest_force_left_eV_per_angstrom": 0.12, "dopants": {"Dy": {"effective_coordination_number": 4.66, "oxygen_bond_angstrom": 2.22, "share_of_its_oxygens_on_Si": 0.67, "share_of_its_oxygens_on_Hf": 0.61}, "P": {"effective_coordination_number": 3.96, "oxygen_bond_angstrom": 1.534, "share_of_its_oxygens_on_Si": 0.12, "share_of_its_oxygens_on_Hf": 0.75}}, "Si_O_Si_bridges": 41, "oxygens_on_one_Si": 14, "O_O_bonds": 0}, "structure_from_the_learned_potentials": {"cell_angstrom": [10.5, 10.5, 30.0], "elements": "O Si O O O O Si O O O Si O O O Si O O Si O Si O Si O O O Si O Si Si O Si Si O O O O Si O O O O O Si O O O O O Si Si Si Si O O O O O O O O Si O O Si Si Si O O Si O Si O Hf O O O Hf Hf Hf O O O Hf Hf O O O Hf Hf O O Hf O O O O Hf O O Hf Hf Hf O O O O O O Hf O Hf O O O O O Hf O Hf Hf O Hf O Hf O O O O O O Hf O Hf O O O O O Hf Hf O O O O O O Dy O O O O P P O P O Dy O O O Dy O O O P O O Dy", "tags": "101011110110010110111010100010111101110000100001001010100100000101101100222222211122122112121111122112221122211121212121212121212211221212111211111111111111111111111111", "positions_angstrom": [[1.28, 1.596, 17.855], [9.276, 6.598, 8.864], [1.233, 10.005, 10.484], [2.996, 5.014, 5.147], [7.636, 1.757, 11.437], [7.546, 7.121, 12.55], [2.559, 7.417, 12.109], [10.317, 0.496, 12.686], [1.563, 6.036, 6.878], [8.734, 6.226, 10.345], [0.112, 0.51, 11.054], [9.256, 2.443, 7.431], [2.486, 1.594, 8.871], [9.599, 1.383, 15.194], [8.118, 1.306, 7.32], [9.27, 0.196, 10.234], [4.224, 4.84, 12.332], [5.619, 5.34, 8.418], [3.661, 10.252, 11.577], [2.813, 9.616, 10.396], [9.383, 9.403, 21.228], [3.418, 9.474, 7.401], [2.08, 3.641, 13.296], [8.483, 7.932, 8.345], [6.131, 8.481, 14.187], [4.455, 5.193, 5.85], [5.246, 6.572, 5.487], [1.819, 4.564, 6.214], [2.053, 2.932, 14.75], [4.248, 5.209, 7.508], [7.046, 7.15, 14.104], [1.593, 2.72, 9.708], [1.914, 5.934, 12.085], [9.28, 5.143, 12.762], [0.328, 7.123, 8.81], [6.928, 4.782, 11.728], [0.207, 0.643, 14.248], [2.493, 3.746, 10.623], [0.644, 3.569, 8.718], [4.739, 2.2, 7.564], [10.146, 8.079, 6.436], [4.772, 8.794, 6.825], [8.193, 5.792, 11.793], [6.522, 4.073, 7.899], [7.016, 1.912, 6.286], [3.622, 9.763, 9.004], [6.17, 6.789, 7.946], [6.752, 9.893, 10.553], [5.922, 2.996, 6.808], [5.887, 7.631, 6.572], [7.69, 0.627, 10.207], [8.675, 8.676, 6.92], [2.818, 7.966, 10.634], [8.685, 10.321, 6.969], [0.645, 2.005, 10.789], [0.257, 4.085, 6.111], [2.465, 3.141, 6.735], [3.914, 7.559, 12.99], [2.119, 8.528, 7.254], [7.323, 1.287, 8.735], [10.026, 3.853, 7.564], [3.101, 0.407, 6.668], [5.366, 3.873, 5.548], [5.426, 4.409, 11.317], [0.922, 7.451, 7.317], [6.351, 2.045, 12.399], [5.305, 2.791, 11.398], [9.201, 5.213, 7.965], [2.651, 4.493, 12.042], [5.186, 5.212, 9.948], [3.167, 1.871, 7.416], [7.318, 8.254, 6.082], [9.728, 2.389, 23.324], [8.373, 9.393, 24.784], [3.122, 5.889, 24.794], [8.372, 5.889, 24.786], [9.741, 5.888, 23.317], [7.071, 4.136, 24.423], [9.74, 9.39, 23.315], [9.471, 5.818, 21.096], [6.671, 1.736, 16.584], [6.914, 7.197, 20.277], [1.826, 7.639, 24.424], [7.078, 7.64, 24.415], [3.529, 4.261, 18.623], [8.314, 0.653, 22.834], [5.923, 2.391, 24.852], [3.762, 9.276, 18.047], [8.785, 7.629, 20.551], [3.064, 4.132, 22.843], [8.294, 7.037, 15.142], [1.818, 0.641, 24.431], [8.556, 3.869, 18.751], [4.732, 9.43, 21.203], [4.433, 5.712, 21.188], [10.323, 8.134, 16.954], [7.214, 0.4, 17.989], [0.67, 2.389, 24.853], [5.593, 4.137, 23.039], [10.07, 2.624, 17.263], [3.25, 4.145, 20.637], [4.488, 5.89, 23.321], [0.345, 4.137, 23.041], [5.933, 5.894, 24.844], [1.439, 8.399, 12.86], [9.052, 1.281, 18.388], [3.077, 7.641, 22.84], [5.592, 0.643, 23.039], [4.476, 2.391, 23.33], [4.148, 7.708, 19.026], [5.094, 0.734, 20.5], [1.576, 5.132, 20.64], [5.934, 9.388, 24.845], [0.897, 3.737, 15.65], [5.603, 7.641, 23.027], [0.307, 9.558, 14.739], [7.071, 0.642, 24.422], [7.08, 0.919, 20.113], [4.488, 9.391, 23.323], [4.344, 7.414, 15.038], [3.114, 2.392, 24.812], [5.094, 7.49, 20.7], [8.315, 4.13, 22.835], [10.415, 4.261, 20.252], [0.681, 5.893, 24.848], [1.767, 8.952, 18.153], [3.122, 9.392, 24.795], [4.466, 2.484, 21.13], [0.344, 0.644, 23.04], [3.063, 0.653, 22.844], [8.394, 8.076, 17.048], [7.66, 9.762, 16.306], [1.82, 4.136, 24.43], [8.365, 2.391, 24.803], [2.532, 8.511, 15.142], [0.355, 7.64, 23.031], [9.707, 2.534, 21.126], [8.328, 7.642, 22.83], [9.107, 0.756, 20.53], [2.403, 4.734, 17.182], [0.021, 7.506, 19.333], [0.68, 9.387, 24.846], [8.131, 9.034, 18.763], [1.591, 6.526, 17.606], [1.779, 2.589, 20.14], [6.471, 4.503, 17.325], [5.456, 3.986, 15.464], [0.618, 7.008, 14.708], [0.59, 0.407, 19.94], [0.525, 4.089, 18.225], [6.606, 2.867, 13.817], [0.825, 7.764, 18.084], [1.226, 8.348, 14.404], [8.763, 4.18, 16.355], [7.935, 4.699, 17.626], [5.97, 6.006, 14.571], [5.452, 9.249, 12.07], [4.731, 8.666, 16.486], [3.358, 3.146, 15.672], [1.619, 1.389, 14.52], [7.368, 0.85, 14.832], [5.312, 10.499, 18.578], [3.712, 5.719, 15.924], [8.226, 6.193, 17.846], [1.677, 1.277, 19.345], [5.976, 0.608, 13.084], [3.066, 0.573, 19.339], [9.858, 5.325, 14.72]]}, "structure_after_r2SCAN": {"cell_angstrom": [10.5, 10.5, 30.0], "elements": "O Si O O O O Si O O O Si O O O Si O O Si O Si O Si O O O Si O Si Si O Si Si O O O O Si O O O O O Si O O O O O Si Si Si Si O O O O O O O O Si O O Si Si Si O O Si O Si O Hf O O O Hf Hf Hf O O O Hf Hf O O O Hf Hf O O Hf O O O O Hf O O Hf Hf Hf O O O O O O Hf O Hf O O O O O Hf O Hf Hf O Hf O Hf O O O O O O Hf O Hf O O O O O Hf Hf O O O O O O Dy O O O O P P O P O Dy O O O Dy O O O P O O Dy", "tags": "101011110110010110111010100010111101110000100001001010100100000101101100222222211122122112121111122112221122211121212121212121212211221212111211111111111111111111111111", "positions_angstrom": [[1.435, 1.453, 17.724], [9.276, 6.598, 8.864], [1.298, 9.978, 10.486], [2.996, 5.014, 5.147], [7.713, 1.672, 11.409], [7.572, 6.967, 12.488], [2.652, 7.308, 12.021], [10.325, 0.405, 12.632], [1.563, 6.036, 6.878], [8.769, 6.188, 10.329], [0.147, 0.468, 11.013], [9.256, 2.443, 7.431], [2.486, 1.594, 8.871], [9.728, 1.268, 15.132], [8.118, 1.306, 7.32], [9.333, 0.157, 10.141], [4.32, 4.698, 12.31], [5.619, 5.34, 8.418], [3.742, 10.094, 11.594], [2.859, 9.538, 10.402], [9.584, 9.203, 21.091], [3.418, 9.474, 7.401], [2.164, 3.524, 13.232], [8.483, 7.932, 8.345], [6.212, 8.32, 14.128], [4.455, 5.193, 5.85], [5.246, 6.572, 5.487], [1.819, 4.564, 6.214], [2.171, 2.781, 14.668], [4.248, 5.209, 7.508], [7.131, 6.991, 14.059], [1.593, 2.706, 9.698], [2.005, 5.829, 12.027], [9.35, 5.012, 12.702], [0.328, 7.123, 8.81], [7.018, 4.619, 11.62], [0.313, 0.522, 14.172], [2.555, 3.691, 10.571], [0.644, 3.569, 8.718], [4.739, 2.2, 7.564], [10.146, 8.079, 6.436], [4.772, 8.794, 6.825], [8.251, 5.659, 11.752], [6.522, 4.073, 7.899], [7.016, 1.912, 6.286], [3.622, 9.763, 9.004], [6.17, 6.789, 7.946], [6.833, 9.814, 10.496], [5.922, 2.996, 6.808], [5.887, 7.631, 6.572], [7.746, 0.568, 10.168], [8.675, 8.676, 6.92], [2.846, 7.878, 10.542], [8.685, 10.321, 6.969], [0.655, 1.98, 10.779], [0.257, 4.085, 6.111], [2.465, 3.141, 6.735], [4.017, 7.408, 12.882], [2.119, 8.528, 7.254], [7.323, 1.287, 8.735], [10.026, 3.853, 7.564], [3.101, 0.407, 6.668], [5.366, 3.873, 5.548], [5.496, 4.282, 11.267], [0.922, 7.451, 7.317], [6.408, 1.935, 12.349], [5.366, 2.661, 11.322], [9.201, 5.213, 7.965], [2.745, 4.394, 12.007], [5.207, 5.168, 9.947], [3.167, 1.871, 7.416], [7.318, 8.254, 6.082], [9.942, 2.185, 23.177], [8.587, 9.189, 24.638], [3.336, 5.685, 24.648], [8.586, 5.685, 24.639], [9.954, 5.684, 23.171], [7.285, 3.932, 24.277], [9.954, 9.186, 23.169], [9.685, 5.629, 20.974], [6.785, 1.652, 16.472], [7.106, 7.053, 20.113], [2.039, 7.435, 24.278], [7.291, 7.436, 24.269], [3.723, 4.056, 18.471], [8.528, 0.449, 22.688], [6.137, 2.187, 24.706], [3.918, 9.089, 17.969], [8.979, 7.428, 20.456], [3.278, 3.928, 22.697], [8.412, 6.902, 15.05], [2.032, 0.437, 24.285], [8.723, 3.736, 18.668], [4.928, 9.224, 21.058], [4.664, 5.493, 21.039], [10.438, 8.017, 16.826], [7.348, 0.288, 17.88], [0.884, 2.185, 24.707], [5.807, 3.933, 22.893], [10.205, 2.48, 17.177], [3.466, 3.954, 20.501], [4.702, 5.686, 23.175], [0.558, 3.933, 22.894], [6.146, 5.69, 24.697], [1.544, 8.299, 12.766], [9.189, 1.147, 18.266], [3.29, 7.437, 22.693], [5.806, 0.439, 22.893], [4.69, 2.187, 23.184], [4.309, 7.507, 18.916], [5.252, 0.54, 20.38], [1.8, 4.953, 20.511], [6.147, 9.184, 24.699], [1.01, 3.569, 15.564], [5.817, 7.437, 22.881], [0.422, 9.44, 14.642], [7.285, 0.438, 24.276], [7.229, 0.757, 19.987], [4.701, 9.187, 23.177], [4.434, 7.224, 14.954], [3.328, 2.188, 24.666], [5.284, 7.287, 20.572], [8.529, 3.926, 22.689], [10.636, 4.059, 20.188], [0.895, 5.689, 24.702], [1.928, 8.769, 17.997], [3.336, 9.188, 24.649], [4.656, 2.293, 20.988], [0.558, 0.44, 22.894], [3.277, 0.449, 22.698], [8.509, 7.968, 16.963], [7.774, 9.649, 16.187], [2.033, 3.932, 24.284], [8.578, 2.187, 24.657], [2.643, 8.358, 15.041], [0.569, 7.436, 22.884], [9.891, 2.313, 20.995], [8.542, 7.438, 22.684], [9.264, 0.55, 20.407], [2.527, 4.547, 17.103], [0.178, 7.354, 19.194], [0.894, 9.183, 24.7], [8.29, 8.949, 18.648], [1.678, 6.352, 17.428], [1.954, 2.403, 20.024], [6.619, 4.433, 17.31], [5.586, 3.803, 15.492], [0.702, 6.893, 14.579], [0.74, 0.228, 19.782], [0.685, 3.922, 18.148], [6.652, 2.755, 13.757], [0.957, 7.606, 17.931], [1.333, 8.226, 14.308], [8.873, 4.038, 16.27], [8.096, 4.582, 17.564], [6.088, 5.83, 14.539], [5.567, 9.115, 12.036], [4.844, 8.445, 16.401], [3.48, 2.963, 15.582], [1.744, 1.242, 14.388], [7.508, 0.752, 14.737], [5.468, 10.334, 18.439], [3.827, 5.534, 15.83], [8.442, 6.07, 17.75], [1.83, 1.103, 19.208], [6.071, 0.482, 13.018], [3.215, 0.392, 19.204], [9.97, 5.195, 14.66]]}, "notes_on_the_results": {"known_limit": "Where our DFT code holds a lanthanide's 4f shell in the core, it uses pslibrary's PAW files with an added f projector. That projector was set by agreement with VASP, so a repeat in VASP isn't wholly independent. "}, "run_times": ["melt and quench of 2 cells with the learned potential PET-MAD, 64 runs (168 atoms): 2,572 to 6,268 s each on 4 vCPUs (AMD EPYC, Intel Xeon).", "r²SCAN relaxation in our DFT code, 128 runs (168 atoms): 143 to 1,090 s each on 16 vCPUs (AMD EPYC, Intel Xeon).", "HSE06 single point in our DFT code, 4 runs (168 atoms): 658 to 1,428 s each on 16 vCPUs (AMD EPYC, Intel Xeon)."]}